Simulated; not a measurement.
{"formula": "CaSb3O4Br3", "space_group": "I4mm", "property": "Mössbauer parameters", "of": {"nucleus": "121Sb"}, "method": {"name": "r²SCAN+rVV10", "program": "dft", "known_error": "In our tests its isomer shifts missed 16 measured ones by 0.5 mm/s on average, and its quadrupole couplings missed 83 measured ones of various elements, three of them Sb's, by 10% in the median."}, "notes": ["The parameters are for atoms at rest. Velocities are for the γ ray of 37.13 keV. The coupling is eQVzz, for the ground level's tabulated quadrupole moment Q of −543 mb (Stone, IAEA, INDC(NDS)-0833, 2021). A site's number counts its element's sites in the structure's order.", "The isomer shift is against InSb, from the density at the nucleus by a straight line that is fitted to the measured shifts of 16 sites. In our tests that line put InSb itself at +0.47 mm/s, and not at zero. How well it ranks similar crystals hasn't been tested.", "Spin–orbit coupling is left out, which can move the gradients at and beside Sb. In our tests it moved some heavy elements' by next to nothing, and Bi's in Bi₂Se₃ by over half.", "The remaining notes are on the crystal's structure and ground state.", "The gap in r²SCAN+rVV10 is typically 20 to 30% too narrow, by our tests."], "values": {"sites": {"Sb1": {"isomer_shift_mm_per_s": -8.8, "quadrupole_coupling_mm_per_s": 4.62, "Vzz_1e21_V_per_m2": -10.5, "asymmetry": 0, "Vzz_axis": "along c"}, "Sb2": {"isomer_shift_mm_per_s": -3.27, "quadrupole_coupling_mm_per_s": 9.51, "Vzz_1e21_V_per_m2": -21.7, "asymmetry": 0, "Vzz_axis": "along c"}, "Sb3": {"isomer_shift_mm_per_s": -9.44, "quadrupole_coupling_mm_per_s": 2.94, "Vzz_1e21_V_per_m2": -6.71, "asymmetry": 0, "Vzz_axis": "along c"}}, "mean_isomer_shift_mm_per_s": -7.17}, "structure": {"cell": {"a": 3.795, "c": 29.187}, "sites": [["Ca", "2a", 0, 0, 0], ["Sb", "2a", 0, 0, 0.2756], ["Sb", "2a", 0, 0, 0.4215], ["Sb", "2a", 0, 0, 0.6926], ["O", "4b", 0, 0.5, 0.2354], ["O", "4b", 0, 0.5, 0.4524], ["Br", "2a", 0, 0, 0.1419], ["Br", "2a", 0, 0, 0.5505], ["Br", "2a", 0, 0, 0.8313]], "relaxed_in": "r²SCAN+rVV10", "starting_structure": "a calculated one, made by putting other elements into a structure from the Materials Project or the Crystallography Open Database and relaxing it with the learned potential PET-OMat"}, "ground_state": {"method": "r²SCAN+rVV10", "program": "dft", "energy_above_hull_meV_per_atom": 36, "magnetic_order": "none"}, "notes_on_the_results": {"notes": ["By Löwdin's projections, Sb1's valence shell holds 1.88 s and 1.84 p electrons, of which the p orbital along the axis of Vzz holds 0.68 electrons, and the two across it 0.58 each on average; Sb2's valence shell holds 1.67 s and 1.95 p electrons, of which the p orbital along the axis of Vzz holds 0.86 electrons, and the two across it 0.55 each on average; Sb3's valence shell holds 1.90 s and 1.84 p electrons, of which the p orbital along the axis of Vzz holds 0.64 electrons, and the two across it 0.60 each on average. These counts move charge from anions to cations, so they compare only between sites with like neighbours, and to about 0.03 electron. In our tests such counts followed large changes of a gradient, but not always those of about 10%. In a few test crystals an s electron was worth about −19 mm/s of shift, and a p electron +1."]}, "run_times": {"this_property": ["r²SCAN+rVV10 single point with electric field gradients (11 atoms, 200 k-points): 11 s on 4 vCPUs (AMD EPYC).", "r²SCAN+rVV10 single point (11 atoms, 200 k-points): 14 s on 4 vCPUs (AMD EPYC).", "Together these used 1.7 vCPU-minutes."]}}